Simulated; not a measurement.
{"formula": "Cs2Ba2(CO3)3", "space_group": "I2_13", "property": "dielectric response", "method": {"name": "r²SCAN perturbation theory, at 0 K", "program": "dft", "known_error": "In our tests against measurements, in r²SCAN, electronic permittivities of main-group and closed-shell compounds were typically 4% too high (65 crystals), and static ones under 20 were 4% off (85, mostly measured at room temperature)."}, "notes": ["The indices and the reflectance, at normal incidence, hold well below the gap and above the vibrations, and the polarisability is by Clausius and Mossotti's relation.", "Tensors have x along a and y in the plane of a and b, and a Born tensor is that of the atom at its site's listed position, with a row for each direction of the field. An element's sites are numbered in the structure's order.", "The listed frequencies are harmonic, at Γ and transverse, with each degenerate set given once. Stability away from Γ wasn't calculated.", "The static permittivity is for a cell that keeps its shape, so it leaves out any part from a piezoelectric strain.", "The remaining notes are on the crystal's structure and ground state.", "The gap in r²SCAN is typically 20 to 30% too narrow, by our tests."], "structure": {"cell": {"a": 10.364}, "sites": [["Cs", "8a", 0.0594, 0.0594, 0.0594], ["Ba", "8a", 0.2902, 0.2902, 0.2902], ["C", "12b", 0.4103, 0, 0.25], ["O", "12b", 0.2851, 0, 0.25], ["O", "24c", 0.0283, 0.1065, 0.7672]], "relaxed_in": "r²SCAN", "starting_structure": "a calculated one from the Materials Project"}, "values": {"static_permittivity": 7.87, "electronic_permittivity": 2.65, "ionic_permittivity": 5.21, "refractive_index": 1.63, "principal_refractive_indices": [1.629, 1.629, 1.629], "birefringence": 0.0, "reflectance_below_the_gap": 0.057, "electronic_polarisability_Å3_per_formula_unit": 23.6, "static_permittivity_tensor": [[7.87, 0, 0], [0, 7.87, 0], [0, 0, 7.87]], "electronic_permittivity_tensor": [[2.65, 0, 0], [0, 2.65, 0], [0, 0, 2.65]], "born_charges_e": [{"site": "Cs", "mean": 1.37, "tensor": [[1.37, 0.03, 0.06], [0.06, 1.37, 0.03], [0.03, 0.06, 1.37]]}, {"site": "Ba", "mean": 2.67, "tensor": [[2.67, -0.08, -0.09], [-0.09, 2.67, -0.08], [-0.08, -0.09, 2.67]]}, {"site": "C", "mean": 2.07, "tensor": [[2.79, 0, 0], [0, 3.18, -0.5], [0, -0.38, 0.23]]}, {"site": "O1", "mean": -1.56, "tensor": [[-2.42, 0, 0], [0, -1.42, 0.04], [0, -0.01, -0.84]]}, {"site": "O2", "mean": -1.6, "tensor": [[-1.64, 0.57, 0.06], [0.57, -2.27, -0.1], [0.08, -0.04, -0.9]]}], "infrared_active_frequencies_cm-1": [36, 58, 62, 69, 96, 110, 122, 126, 137, 147, 156, 158, 182, 204, 212, 689, 693, 695, 869, 872, 1070, 1400, 1431, 1472], "permittivity_that_each_adds": [0.35, 0.02, 0.19, 0.21, 0.09, 0.5, 0.04, 0.84, 0.56, 0.4, 0.48, 0.09, 1.12, 0.05, 0.0, 0.01, 0.0, 0.0, 0.01, 0.0, 0.0, 0.15, 0.09, 0.0], "other_optical_frequencies_cm-1": [58, 67, 82, 112, 147, 154, 181, 184, 689, 691, 1071, 1071, 1400, 1421], "highest_polar_longitudinal_frequency_cm-1": 1484}, "ground_state": {"method": "r²SCAN", "program": "dft", "energy_above_hull_meV_per_atom": 0, "magnetic_order": "none"}, "notes_on_the_results": {"notes": ["Of the 5.21 that the ions add to the mean permittivity, 1.12 comes from the vibration at 182 cm⁻¹ (kinetic energy 72% O, 16% Ba and 11% C), 0.84 from that at 126 cm⁻¹ (48% O and 45% Ba) and 0.56 from that at 137 cm⁻¹ (82% O). The lowest vibration that adds 0.1 or more is at 36 cm⁻¹ (78% Cs and 17% O), and adds 0.35. The polar vibrations' mean frequency, weighted by what each adds and taken over inverse squares, is 94 cm⁻¹.", "The lowest optical vibration's kinetic energy is 78% Cs and 17% O, and the highest one's 72% C and 28% O."]}, "run_times": {"this_property": ["r²SCAN DFPT Γ-point phonons, permittivity and Born charges with their ground state (32 atoms, 3×3×3 k-mesh, further k-points of its own for the field's response): 72 s on 16 vCPUs (AMD EPYC)."]}}